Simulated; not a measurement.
{"formula": "Cu15Al4Sn", "space_group": "P4/mmm", "property": "orbital make-up of the electronic states", "method": {"name": "r²SCAN, with Löwdin's projections of the states", "program": "our DFT code", "known_error": "In our tests on 61 crystals, our DFT code and VASP agreed within 0.05 eV on a centre and 1 point on a share nine times in ten, but another choice of orbitals often changes a share by 10 to 60% of itself, and typically moves a centre by 0.1 eV, or by 0.3 for an early metal's d and 0.7 for a metal's p."}, "notes": ["Our DFT code projects the states on free atoms' orbitals, made orthogonal by Löwdin's method, and our own script averages over energy, so counts and shares are approximate.", "A shell's centre is the mean energy of the middle 80% of its filled states, over all its element's atoms, and its marks are the means around their 10% and 90% points. Its count includes its share of the bonds, so a formally empty shell has one too.", "Energies are from the Fermi level, and states are counted down to −12 eV, or −17 for Al 3p, Sn 5s and Sn 5p. A shell may have gaps between its marks, so its centre is a mean and needn't be a level. Weight in a distant band can pull a mark far out, and the centre too.", "Densities of states are of both spins, and are converged to about 5%, except beside narrow peaks and in dips. Those at the Fermi level are averaged over about 0.1 eV, so beside a steep edge they take in its tail.", "The rest of the states lies in shells that aren't named, such as most elements' outer s, or in no orbital, as between the atoms. Most metals' empty p shells aren't projected on, so their neighbours' counts and shares take in part of that weight.", "These states are calculated without spin–orbit coupling, which would split Sn 5p.", "The remaining notes are on the crystal's structure and ground state.", "r²SCAN puts grey tin, the reference for Sn, about 0.1 eV per atom too far below white tin, the metal (against the real difference in Mehl et al., arXiv:2010.07168). So a metal's formation energy can be about 0.1 eV too high for each Sn atom, as our fit to measured intermetallics also finds, with a wide scatter. That changes its energy above the hull only where elemental Sn is a competing phase."], "values": {"filled_shells": {"Cu 3d": {"electrons_per_atom": 9.7, "centre_eV": -3.52, "lower_mark_eV": -4.9, "upper_mark_eV": -2.4}, "Al 3p": {"electrons_per_atom": 2.7, "centre_eV": -4.12, "lower_mark_eV": -7.7, "upper_mark_eV": -0.6}, "Sn 5s": {"electrons_per_atom": 1.5, "centre_eV": -8.3, "lower_mark_eV": -11.1, "upper_mark_eV": -2.0}, "Sn 5p": {"electrons_per_atom": 3.3, "centre_eV": -4.25, "lower_mark_eV": -7.7, "upper_mark_eV": -0.7}}, "states_at_the_fermi_level_per_eV_per_atom": 0.26, "mean_states_per_eV_per_atom_in_ranges_from_the_fermi_level": {"−1.5 to 0 eV": 0.35, "−0.3 to 0 eV": 0.26, "0 to 0.3 eV": 0.26, "0 to 1.5 eV": 0.23}, "shares_at_the_fermi_level_percent": {"Al 3p": 35, "Cu 3d": 24, "Sn 5p": 8, "Sn 5s": 1, "the rest": 32}, "states_at_the_fermi_level_per_eV_per_atom_of_its_element": {"Cu 3d": 0.082, "Al 3p": 0.46, "Sn 5s": 0.057, "Sn 5p": 0.44}}, "structure": {"cell": {"a": 3.715, "c": 18.053}, "sites": [["Cu", "1a", 0, 0, 0], ["Cu", "2e", 0, 0.5, 0.5], ["Cu", "2g", 0, 0, 0.207], ["Cu", "2g", 0, 0, 0.4025], ["Cu", "4i", 0, 0.5, 0.1092], ["Cu", "4i", 0, 0.5, 0.3052], ["Al", "2h", 0.5, 0.5, 0.2075], ["Al", "2h", 0.5, 0.5, 0.4028], ["Sn", "1c", 0.5, 0.5, 0]], "relaxed_in": "r²SCAN", "starting_structure": "a calculated one from the Alexandria database"}, "ground_state": {"method": "r²SCAN", "program": "our DFT code", "energy_above_hull_meV_per_atom": 31, "magnetic_order": "none"}, "notes_on_the_results": {"notes": ["Within 1.5 eV of the Fermi level the density of states, per eV and atom and averaged over about 0.1 eV, is highest (0.47) at −1.25 eV. It stays above half of that from −1.68 to +0.72 eV, which reaches beyond those 1.5 eV. Within 1.5 eV of the Fermi level it is lowest (0.17) at +1.35 eV."]}, "run_times": {"this_property": ["Our DFT code, r²SCAN single point with density of states (20 atoms, 300 k-points, 1,296-point k-mesh for the density of states): 99 s on 16 vCPUs (Intel Xeon)."]}}